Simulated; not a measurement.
{"conductor": "Mo (bcc)", "grain_boundary": "asymmetric 61.9° boundary (1 -5 5)/(-7 -1 1) (Σ17)", "guest": "O", "series": ["O at the asymmetric 61.9° boundary (1 -5 5)/(-7 -1 1) (Σ17) of Mo (bcc)", "2.82 guests per nm² at the asymmetric 61.9° boundary (1 -5 5)/(-7 -1 1) (Σ17) of Mo (bcc)"], "method_of_the_energies": "Plane-wave PAW DFT in our DFT code, at 0 K, without vibrations or spin–orbit coupling. The periodic cell has 280 atoms, and two boundaries about 15 Å apart, which an inversion makes alike. r²SCAN relaxed its atoms (to 0.015 eV/Å, on a coarser mesh, and without the program's test for saddles) and its third vector. The energies are single points on a mesh of 14 k-points in the whole zone, in a single layer along the normal, with a Gaussian smearing of 0.15 eV extrapolated to none, and with the search for lower electronic states on. Those in PBEsol and RPBE are on r²SCAN's structures, scaled evenly to each method's own bulk volume. The plane waves fade out smoothly around 540 eV in r²SCAN, 510 eV in PBEsol and 510 eV in RPBE. The segregation energy is the mean cost of moving a guest to the boundary from the perfect crystal, so a negative one favours the boundary. In the perfect crystal the guest has the lowest of 3 forms that r²SCAN relaxed, in holes that a learned potential proposed or in an atom's place. That cell is fixed, and has 144 sites and 64 k-points. Any of the host's atoms that are gained or lost count at the bulk's energy. The clean boundary has the same cutoffs and k-points.", "method_of_the_resistance": "Landauer transmission at zero bias between two semi-infinite perfect crystals, from plane-wave PAW DFT in our DFT code, in r²SCAN, PBEsol and LAK (the meta-GGA of Lebeda, Aschebrock and Kümmel), all on one structure. The junction's potential comes from a slab of 413 atoms, with about 15 Å or more of each crystal, k-points that span 38 Å or more, a Gaussian smearing of 0.1 eV and no search for lower electronic states. Each crystal's potential comes from a bulk run of its own. The plane waves fade out smoothly around 540 eV in r²SCAN, 510 eV in PBEsol and 570 eV in LAK. The conductance per area, G, is averaged over the electrons' energies at 300 K, with the atoms at rest, and is summed over 38 inequivalent k-points in r²SCAN, on a fixed mesh of 12×6. With G₁ and G₂ the perfect crystals' ballistic conductances, the specific resistance is 1/G − (1/G₁ + 1/G₂)/2, a formula that takes the arriving electrons' directions to be randomised. 1 fΩ m² is 10⁻¹⁵ Ω m². The junction is one boundary of the periodic cell, cut midway to the next on each side, and not relaxed again. The program's second, refined self-consistent run was left out.", "structure_found_by": "The clean boundary is the lowest that r²SCAN relaxed after a search on learned potentials. Each of its repeats was given 4 guests. 2 independent searches, and one more from their best, made 2,470 trials on the learned PET-MAD-XS, many with annealing, that varied the guests' places and the host's atoms. The learned PET-MAD ranked the best, and another learned potential annealed the lowest again. r²SCAN relaxed 11 candidates, and this is the lowest that ended soundly, as the relaxation's mesh ranked them. No larger repeat was tried, and the search kept the boundary to a layer about 10 Å thick. The host could rebuild, so the added resistance includes any change of the host's own form, and the segregation energy any gain that the clean boundary's search had missed.", "tests": "For three lone O and C atoms at such boundaries in Ru and Cu, finer meshes at the boundary changed the segregation energy by at most 0.025 eV (2.5%). A finer sum over k-points, with 15 Å of each crystal in place of 11, changed the added resistance by at most 3% of itself. Thicker grains weren't tested with a guest. Without one, grains about 1.7 times as thick changed the resistance by 7% in MoSi2, by 4% in Cu and by under 2% in seven other conductors. On 15 ordered grain boundaries in 11 conductors, 25 Å of each crystal in the slab changed the resistance by at most 0.5%. As a second code, SIESTA with TBtrans repeated 21 of our smaller general boundaries and faults in PBEsol, on the same structures and by the same formula. Of those, 9 had guests, and all were drawn at random. Our DFT code's whole resistance differed from SIESTA's by a median 0.9%, and by at most 19%.", "lab_check": "We found no usable measurement of what a known amount of an impurity adds to a boundary's resistance. On elemental metals' clean boundaries this method missed its lab check, as in earlier studies, since real polycrystals resisted up to several times as much. These energies haven't been compared with measurements.", "geometry": {"chosen": "At random, from the boundaries with unlike planes on the two sides that fit a small periodic cell, are turned by over 15° and lie over 10° from a symmetric one, leaving out those near Σ3 to Σ11. It stands for a general boundary, but isn't a draw from a real film's.", "lower grain": {"plane": "(1 -5 5)", "along_x": "[0 -1 -1]"}, "upper grain": {"plane": "(-7 -1 1)", "along_x": "[0 -1 -1]"}, "disorientation_deg": 61.9, "that_smallest_equivalent_rotation's_axis_from_the_boundary's_normal_deg": 37, "sigma": 17, "largest_strain_of_either_grain_in_the_plane_percent": 0.0, "r²SCAN_lattice_constants_A": [3.151, 3.151, 3.151]}, "doubts": ["Some of these results are doubtful; see the notes after them."], "guests_per_nm2": 2.82, "segregation_energy_eV": {"r²SCAN": -2.59, "PBEsol": -2.55, "RPBE": -2.47}, "resistance": {"r²SCAN": {"specific_resistance_fOhm_m2": 1.15, "conductance_per_fOhm_m2": 0.5055, "perfect_crystal's_ballistic_conductance_per_fOhm_m2": {"lower grain": 1.17, "upper grain": 1.24}, "percent_of_channels_reflected": {"lower grain": 56.8, "upper grain": 59.1}, "percent_that_must_reflect_for_want_of_a_channel_at_the_same_wavevector_of_this_cell": {"lower grain": 4.0, "upper grain": 9.0}, "change_in_the_resistance_on_every_other_k_point_percent": -0.3}, "PBEsol": {"specific_resistance_fOhm_m2": 1.08, "conductance_per_fOhm_m2": 0.5295, "perfect_crystal's_ballistic_conductance_per_fOhm_m2": {"lower grain": 1.21, "upper grain": 1.28}, "percent_of_channels_reflected": {"lower grain": 56.3, "upper grain": 58.5}, "percent_that_must_reflect_for_want_of_a_channel_at_the_same_wavevector_of_this_cell": {"lower grain": 4.0, "upper grain": 9.0}, "change_in_the_resistance_on_every_other_k_point_percent": -0.3}, "LAK": {"specific_resistance_fOhm_m2": 1.22, "conductance_per_fOhm_m2": 0.4801, "perfect_crystal's_ballistic_conductance_per_fOhm_m2": {"lower grain": 1.13, "upper grain": 1.2}, "percent_of_channels_reflected": {"lower grain": 57.5, "upper grain": 60.0}, "percent_that_must_reflect_for_want_of_a_channel_at_the_same_wavevector_of_this_cell": {"lower grain": 4.0, "upper grain": 10.0}, "change_in_the_resistance_on_every_other_k_point_percent": 0.2}}, "its_range_across_methods_as_percent_of_their_mean": 12.1, "resistivity_that_one_such_boundary_across_a_line_every_10_nm_would_add_uOhm_cm": {"r²SCAN": 11.5, "PBEsol": 10.8, "LAK": 12.2}, "the_clean_boundary": {"r²SCAN_energy_J_m2": 1.98, "specific_resistance_fOhm_m2": {"r²SCAN": 0.952, "PBEsol": 0.899, "LAK": 1.02}}, "added_resistance": {"fOhm_m2": {"r²SCAN": 0.195, "PBEsol": 0.186, "LAK": 0.199}, "as_percent_of_the_clean": {"r²SCAN": 20.5, "PBEsol": 20.6, "LAK": 19.4}, "agreement": "Every method has the resistance rise.", "fOhm_m2_on_every_other_k_point": {"r²SCAN": 0.19, "PBEsol": 0.185, "LAK": 0.187}}, "the_boundary": {"about": "In r²SCAN, against the perfect crystal with as many atoms. An atom is disturbed if its dozen or so nearest neighbours lie, as a root mean square, over 0.27 Å from their places on either side. Those counts, the distances and the holes are of the host's atoms alone. A guest's neighbours reach to 1.25 times its shortest bond to another element, allowing for the atoms' sizes.", "guests": [{"height_over_the_boundary's_plane_A": -0.4, "neighbours_A": [["Mo", 2.08], ["Mo", 2.1], ["Mo", 2.11], ["Mo", 2.12]], "Voronoi_volume_A3": 12.5, "Bader_charge_e": -1.2}, {"height_over_the_boundary's_plane_A": -0.9, "neighbours_A": [["Mo", 2.0], ["Mo", 2.01], ["Mo", 2.1], ["Mo", 2.15]], "Voronoi_volume_A3": 10.9, "Bader_charge_e": -1.21}, {"height_over_the_boundary's_plane_A": -0.5, "neighbours_A": [["Mo", 2.08], ["Mo", 2.11], ["Mo", 2.17], ["Mo", 2.18], ["Mo", 2.37]], "Voronoi_volume_A3": 11.2, "Bader_charge_e": -1.2}, {"height_over_the_boundary's_plane_A": -0.3, "neighbours_A": [["Mo", 2.11], ["Mo", 2.12], ["Mo", 2.15], ["Mo", 2.17]], "Voronoi_volume_A3": 12.4, "Bader_charge_e": -1.19}], "the_guest_in_the_bulk": {"sort": "an added atom", "neighbours_A": [["Mo", 1.94], ["Mo", 1.94], ["Mo", 2.12], ["Mo", 2.2], ["Mo", 2.28], ["Mo", 2.42]], "Voronoi_volume_A3": 9.8, "Bader_charge_e": -1.28}, "host's_atoms_gained_by_each_repeat": -1, "with_the_guests": {"repeat's_area_A2": 141.8, "excess_volume_A3_per_A2": 0.37, "disturbed_atoms_per_nm2": 30.3, "thickness_of_their_layer_A": 5.3, "change_in_pairs_within_3.8_A_per_nm2": {"Mo–Mo": -10.6}, "shortest_distances_A": {"Mo–Mo": {"here": 2.43, "in_the_bulk": 2.73}}, "roomiest_hole's_distance_to_its_atoms_A": {"here": 2.35, "in_the_bulk": 1.76}}, "clean": {"repeat's_area_A2": 141.8, "excess_volume_A3_per_A2": 0.24, "disturbed_atoms_per_nm2": 29.6, "thickness_of_their_layer_A": 5.2, "change_in_pairs_within_3.8_A_per_nm2": {"Mo–Mo": -5.6}, "shortest_distances_A": {"Mo–Mo": {"here": 2.39, "in_the_bulk": 2.73}}, "roomiest_hole's_distance_to_its_atoms_A": {"here": 2.19, "in_the_bulk": 1.76}}}, "structure": {"repeat_in_the_plane_A": [[8.9117, 0.0, 0.0], [2.2279, 15.9106, 0.0]], "lower_crystal": {"fills_the_heights_below_A": -0.11, "vectors_A": [[-4.4558, 0.0, 0.0], [-2.2279, -15.9106, 0.0], [2.2279, 1.5599, 0.2206]], "atoms_A": [["Mo", -1.114, 7.955, 0.0]]}, "atoms_between_A": [["Mo", 3.343, 7.956, -0.002], ["Mo", 7.797, 7.954, 0.002], ["Mo", 10.028, 9.511, 0.229], ["Mo", 5.571, 9.51, 0.233], ["Mo", 7.796, 11.067, 0.458], ["Mo", 3.348, 11.069, 0.466], ["Mo", 5.57, 12.626, 0.69], ["Mo", 10.029, 12.624, 0.69], ["Mo", 3.345, 14.189, 0.899], ["Mo", 7.799, 14.187, 0.901], ["Mo", 10.026, 15.745, 1.096], ["Mo", 5.575, 15.747, 1.101], ["Mo", 5.569, 1.408, 1.299], ["Mo", 1.116, 1.405, 1.3], ["Mo", 3.341, 2.978, 1.511], ["Mo", 7.799, 2.972, 1.513], ["Mo", 1.111, 4.536, 1.745], ["Mo", 5.566, 4.54, 1.752], ["Mo", 7.788, 6.087, 1.977], ["Mo", 3.342, 6.093, 1.995], ["Mo", 1.124, 7.644, 2.223], ["Mo", 5.548, 7.642, 2.224], ["Mo", 7.798, 9.201, 2.434], ["Mo", 3.346, 9.201, 2.454], ["Mo", 10.033, 10.765, 2.668], ["Mo", 5.569, 10.759, 2.674], ["Mo", 7.799, 12.323, 2.899], ["Mo", 3.349, 12.319, 2.907], ["Mo", 5.57, 13.874, 3.11], ["Mo", 10.034, 13.879, 3.111], ["Mo", 3.344, 15.437, 3.299], ["Mo", 7.804, 15.433, 3.303], ["Mo", 7.799, 1.102, 3.478], ["Mo", 3.348, 1.1, 3.482], ["Mo", 1.124, 2.668, 3.688], ["Mo", 5.574, 2.674, 3.692], ["Mo", 7.792, 4.231, 3.952], ["Mo", 3.353, 4.237, 3.954], ["Mo", 1.12, 5.768, 4.201], ["Mo", 5.554, 5.783, 4.251], ["Mo", 7.769, 7.304, 4.361], ["Mo", 3.351, 7.339, 4.52], ["Mo", 10.056, 8.88, 4.629], ["Mo", 5.544, 8.877, 4.654], ["Mo", 7.794, 10.457, 4.833], ["Mo", 3.338, 10.458, 4.89], ["Mo", 5.578, 12.025, 5.125], ["Mo", 10.023, 12.024, 5.126], ["Mo", 7.8, 13.573, 5.364], ["Mo", 3.348, 13.576, 5.382], ["Mo", 5.576, 15.125, 5.519], ["Mo", 10.034, 15.122, 5.525], ["Mo", 1.12, 0.77, 5.624], ["Mo", 5.582, 0.778, 5.628], ["Mo", 7.808, 2.359, 5.836], ["Mo", 3.366, 2.375, 5.84], ["Mo", 1.125, 3.924, 6.116], ["Mo", 5.577, 3.957, 6.161], ["Mo", 7.791, 5.427, 6.493], ["Mo", 3.349, 5.421, 6.532], ["Mo", 7.784, 8.466, 6.614], ["Mo", 1.025, 6.965, 6.622], ["Mo", 5.573, 7.013, 6.896], ["Mo", 9.971, 10.153, 6.928], ["Mo", 3.369, 8.72, 6.968], ["Mo", 5.581, 10.15, 6.995], ["Mo", 3.363, 11.795, 7.341], ["Mo", 7.797, 11.717, 7.365], ["Mo", 5.58, 13.344, 7.648], ["Mo", 10.018, 13.332, 7.655], ["Mo", 7.81, 14.939, 7.789], ["Mo", 3.35, 0.583, 7.795], ["Mo", 7.81, 0.59, 7.811], ["Mo", 3.339, 14.954, 7.813], ["Mo", 1.136, 2.05, 7.882], ["Mo", 5.588, 2.017, 7.891], ["O", 2.333, 6.455, 8.053], ["Mo", 7.831, 3.455, 8.354], ["Mo", 3.414, 3.399, 8.39], ["O", 9.066, 7.745, 8.466], ["O", 4.475, 7.812, 8.508], ["O", 2.216, 9.429, 8.595], ["Mo", 5.686, 4.848, 8.879], ["Mo", 1.234, 4.81, 8.888], ["Mo", 7.684, 9.23, 8.918], ["Mo", 10.003, 11.139, 9.308], ["Mo", 5.562, 11.194, 9.32], ["Mo", 7.82, 6.392, 9.5], ["Mo", 3.349, 13.149, 9.663], ["Mo", 7.811, 13.185, 9.677], ["Mo", 3.448, 6.411, 9.73], ["Mo", 5.583, 15.281, 9.981], ["Mo", 10.059, 15.27, 9.987], ["Mo", 5.519, 8.573, 10.139], ["Mo", 10.073, 8.556, 10.203], ["Mo", 1.15, 1.763, 10.364], ["Mo", 5.632, 1.781, 10.379], ["Mo", 3.37, 10.712, 10.723], ["Mo", 7.828, 10.811, 10.797], ["Mo", 7.877, 4.031, 10.844], ["Mo", 3.407, 4.007, 10.87], ["Mo", 10.06, 12.951, 11.147], ["Mo", 5.592, 12.961, 11.167], ["Mo", 1.174, 6.153, 11.297], ["Mo", 5.667, 6.14, 11.303], ["Mo", 3.378, 15.143, 11.464], ["Mo", 7.836, 15.151, 11.466], ["Mo", 7.824, 8.291, 11.779], ["Mo", 3.382, 8.279, 11.78], ["Mo", 3.394, 1.441, 11.823], ["Mo", 7.849, 1.443, 11.827], ["Mo", 10.074, 10.438, 12.28], ["Mo", 5.582, 10.449, 12.282], ["Mo", 5.634, 3.648, 12.307], ["Mo", 1.17, 3.645, 12.307], ["Mo", 3.379, 12.633, 12.695], ["Mo", 7.833, 12.661, 12.73], ["Mo", 7.853, 5.831, 12.777], ["Mo", 3.4, 5.814, 12.822], ["Mo", 5.603, 14.857, 13.066], ["Mo", 10.074, 14.855, 13.071], ["Mo", 5.616, 7.986, 13.288], ["Mo", 1.156, 7.988, 13.295], ["Mo", 1.164, 1.13, 13.417], ["Mo", 5.615, 1.125, 13.427], ["Mo", 3.379, 10.158, 13.786], ["Mo", 7.839, 10.155, 13.791], ["Mo", 7.849, 3.307, 13.871], ["Mo", 3.392, 3.312, 13.878], ["Mo", 10.064, 12.344, 14.211], ["Mo", 5.607, 12.347, 14.222], ["Mo", 1.16, 5.493, 14.357], ["Mo", 5.623, 5.492, 14.363], ["Mo", 7.841, 14.552, 14.574], ["Mo", 3.385, 14.547, 14.576], ["Mo", 3.386, 7.673, 14.847], ["Mo", 7.839, 7.674, 14.857], ["Mo", 7.847, 0.828, 14.937], ["Mo", 3.39, 0.827, 14.947], ["Mo", 5.608, 9.851, 15.35], ["Mo", 10.065, 9.847, 15.352]], "upper_crystal": {"fills_the_heights_above_A": 15.368, "vectors_A": [[-4.4558, 0.0, 0.0], [2.228, -15.9106, 0.0], [0.0, -6.8634, 0.2206]], "atoms_A": [["Mo", 1.158, 2.999, 15.478]]}}, "notes_on_the_results": {"doubts": ["The host has changed its form, which the added resistance includes. With the guests taken out again, r²SCAN relaxes it to 0.43 eV a repeat above the clean form, where it has 0.965 fΩ m² against the clean form's 0.952.", "Fewer than two of the independent searches ended on a form that r²SCAN puts within 0.03 J/m² of this one, so a lower one may well exist."]}, "run_times": ["search for the boundary's low forms, on the learned potentials PET-MAD-XS and PET-MAD, 3 runs: 4,538 to 4,592 s each on 32 vCPUs (AMD EPYC, Intel Xeon).", "anneals by molecular dynamics, and relaxations with a learned potential, and not DFT (280 atoms): 412 s on one shared H100.", "r²SCAN relaxation of a form of the boundary, in our DFT code, 11 runs (280 to 286 atoms): 20 to 31 s each on one H100.", "r²SCAN single points of the grains' perfect crystals, in our DFT code (1 atoms): 9 s on one H200.", "r²SCAN relaxation of the clean boundary, in our DFT code (274 atoms): 12 s on one H200.", "relaxations of the guest in the perfect crystal's holes, on the learned potential PET-MAD (145 atoms): 72 s on 32 vCPUs (AMD EPYC).", "r²SCAN relaxation of the guest in the perfect crystal, in our DFT code, 3 runs (144 to 145 atoms): 22 to 33 s each on one H200.", "r²SCAN single point of the perfect supercell, in our DFT code, 2 runs (144 atoms): 8 to 79 s each on one H200.", "r²SCAN single point of the guest in the perfect crystal, in our DFT code (145 atoms): 90 s on one H200.", "PBEsol relaxation of the bulk, in our DFT code (1 atoms): 7 s on 16 vCPUs (AMD EPYC).", "PBEsol single point of the guest in the perfect crystal, in our DFT code (145 atoms): 57 s on one H200.", "PBEsol single point of the perfect supercell, in our DFT code (144 atoms): 38 s on one H200.", "RPBE relaxation of the bulk, in our DFT code (1 atoms): 9 s on 16 vCPUs (AMD EPYC).", "RPBE single point of the guest in the perfect crystal, in our DFT code (145 atoms): 58 s on one H200.", "RPBE single point of the perfect supercell, in our DFT code (144 atoms): 38 s on one H200.", "r²SCAN single point of the bicrystal with its guests, in our DFT code (280 atoms): 162 s on one H100.", "r²SCAN single points of the grains' perfect crystals, in our DFT code (1 atoms): 15 s on one H100.", "PBEsol single point of the bicrystal with its guests, in our DFT code (280 atoms): 86 s on one H100.", "PBEsol single points of the grains' perfect crystals, in our DFT code (1 atoms): 26 s on one H200.", "RPBE single point of the bicrystal with its guests, in our DFT code (280 atoms): 85 s on one H100.", "RPBE single points of the grains' perfect crystals, in our DFT code (1 atoms): 10 s on one H200.", "r²SCAN single point of the bicrystal, in our DFT code (274 atoms): 152 s on one H200.", "PBEsol single point of the bicrystal, in our DFT code (274 atoms): 77 s on one H200.", "RPBE single point of the bicrystal, in our DFT code (274 atoms): 82 s on one H200.", "r²SCAN transmission in our DFT code, 2 runs (409 to 413 atoms): 870 to 881 s each on one H100.", "PBEsol transmission in our DFT code (413 atoms): 769 s on one H100.", "LAK transmission in our DFT code (413 atoms): 947 s on one H100.", "r²SCAN transmission in our DFT code (410 atoms): 498 s on one H200.", "PBEsol transmission in our DFT code (410 atoms): 430 s on one H200.", "LAK transmission in our DFT code (410 atoms): 513 s on one H200.", "r²SCAN relaxation of the boundary with its guests taken out again, in our DFT code (272 atoms): 28 s on one H100."]}